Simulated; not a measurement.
{"formula": "AlTa(PO4)2(SO4)", "space_group": "Cc", "property": "infrared spectrum", "method": {"name": "r²SCAN, from the harmonic vibrations at Γ and the Born charges", "program": "dft", "known_error": "In our tests of r²SCAN on 200 measured infrared and Raman lines of 41 crystals, half of the frequencies were within 1.6% and nine in ten within 7%, soft ones worst, but no intensity was compared with a measurement."}, "notes": ["By symmetry, the optical modes are 49A′ + 50A″, seen in both Raman and infrared spectra.", "Only a few kinds of bond are examined in naming a mode's motion, so it may also stretch others.", "The lines are at their harmonic, transverse frequencies. Stability away from Γ wasn't calculated. Intensities are areas, averaged over directions and for a mole of the formula as it's written. A relative one has the largest as 100. Brackets give the direction of the field that is absorbed. Only the main shares of the kinetic energy are given.", "The values leave out spin–orbit coupling.", "The remaining notes are on the crystal's structure and ground state.", "In a wide-gap oxide of Ti, V, Nb, Ta, Mo or W, the gap in r²SCAN is typically 0 to 15% below the measured edge of absorption, by our tests."], "caution": "Some of these results are doubtful; see the notes after them.", "values": {"infrared_active_lines": 99, "strongest_line_cm-1": 873, "its_intensity_km_per_mol": 2830, "total_intensity_km_per_mol": 19385, "highest_polar_longitudinal_frequency_cm-1": 1362, "lines": [{"frequency_cm-1": 21, "symmetry": "A″ (∥ b)", "relative_intensity": 0, "raman_active": true, "kinetic_energy": "O 96%"}, {"frequency_cm-1": 54, "symmetry": "A′ (⊥ b)", "relative_intensity": 0, "raman_active": true, "kinetic_energy": "O 86%"}, {"frequency_cm-1": 59, "symmetry": "A″ (∥ b)", "relative_intensity": 0, "raman_active": true, "kinetic_energy": "O 92%", "motion": "turns PO₄ groups"}, {"frequency_cm-1": 107, "symmetry": "A″ (∥ b)", "relative_intensity": 0, "raman_active": true, "kinetic_energy": "O 85%"}, {"frequency_cm-1": 119, "symmetry": "A′ (⊥ b)", "relative_intensity": 0, "raman_active": true, "kinetic_energy": "O 80%"}, {"frequency_cm-1": 128, "symmetry": "A′ (⊥ b)", "relative_intensity": 0, "raman_active": true, "kinetic_energy": "O 81%"}, {"frequency_cm-1": 133, "symmetry": "A′ (⊥ b)", "relative_intensity": 0, "raman_active": true, "kinetic_energy": "O 80%"}, {"frequency_cm-1": 136, "symmetry": "A″ (∥ b)", "relative_intensity": 0, "raman_active": true, "kinetic_energy": "O 75%, Ta 18%"}, {"frequency_cm-1": 145, "symmetry": "A′ (⊥ b)", "relative_intensity": 2, "raman_active": true, "kinetic_energy": "O 54%, Ta 24%"}, {"frequency_cm-1": 148, "symmetry": "A″ (∥ b)", "relative_intensity": 0, "raman_active": true, "kinetic_energy": "O 45%, Ta 32%, P 20%", "motion": "shifts PO₄ groups"}, {"frequency_cm-1": 148, "symmetry": "A′ (⊥ b)", "relative_intensity": 2, "raman_active": true, "kinetic_energy": "O 44%, Ta 39%"}, {"frequency_cm-1": 149, "symmetry": "A″ (∥ b)", "relative_intensity": 3, "raman_active": true, "kinetic_energy": "Ta 56%, O 25%"}, {"frequency_cm-1": 155, "symmetry": "A′ (⊥ b)", "relative_intensity": 0, "raman_active": true, "kinetic_energy": "O 62%, Ta 15%"}, {"frequency_cm-1": 155, "symmetry": "A″ (∥ b)", "relative_intensity": 0, "raman_active": true, "kinetic_energy": "O 42%, Ta 40%"}, {"frequency_cm-1": 164, "symmetry": "A′ (⊥ b)", "relative_intensity": 1, "raman_active": true, "kinetic_energy": "O 81%"}, {"frequency_cm-1": 182, "symmetry": "A″ (∥ b)", "relative_intensity": 0, "raman_active": true, "kinetic_energy": "O 82%"}, {"frequency_cm-1": 191, "symmetry": "A′ (⊥ b)", "relative_intensity": 0, "raman_active": true, "kinetic_energy": "O 69%"}, {"frequency_cm-1": 197, "symmetry": "A′ (⊥ b)", "relative_intensity": 1, "raman_active": true, "kinetic_energy": "O 73%, P 17%"}, {"frequency_cm-1": 198, "symmetry": "A″ (∥ b)", "relative_intensity": 0, "raman_active": true, "kinetic_energy": "O 77%"}, {"frequency_cm-1": 209, "symmetry": "A″ (∥ b)", "relative_intensity": 0, "raman_active": true, "kinetic_energy": "O 80%"}, {"frequency_cm-1": 214, "symmetry": "A″ (∥ b)", "relative_intensity": 0, "raman_active": true, "kinetic_energy": "O 76%"}, {"frequency_cm-1": 221, "symmetry": "A′ (⊥ b)", "relative_intensity": 0, "raman_active": true, "kinetic_energy": "O 78%"}, {"frequency_cm-1": 235, "symmetry": "A′ (⊥ b)", "relative_intensity": 1, "raman_active": true, "kinetic_energy": "O 76%"}, {"frequency_cm-1": 238, "symmetry": "A″ (∥ b)", "relative_intensity": 0, "raman_active": true, "kinetic_energy": "O 78%"}, {"frequency_cm-1": 245, "symmetry": "A″ (∥ b)", "relative_intensity": 1, "raman_active": true, "kinetic_energy": "O 82%"}, {"frequency_cm-1": 257, "symmetry": "A″ (∥ b)", "relative_intensity": 0, "raman_active": true, "kinetic_energy": "O 76%, Ta 16%"}, {"frequency_cm-1": 259, "symmetry": "A′ (⊥ b)", "relative_intensity": 2, "raman_active": true, "kinetic_energy": "O 79%, Ta 17%"}, {"frequency_cm-1": 265, "symmetry": "A″ (∥ b)", "relative_intensity": 6, "raman_active": true, "kinetic_energy": "O 60%, Ta 27%"}, {"frequency_cm-1": 268, "symmetry": "A′ (⊥ b)", "relative_intensity": 6, "raman_active": true, "kinetic_energy": "O 72%"}, {"frequency_cm-1": 273, "symmetry": "A′ (⊥ b)", "relative_intensity": 6, "raman_active": true, "kinetic_energy": "O 85%"}, {"frequency_cm-1": 278, "symmetry": "A″ (∥ b)", "relative_intensity": 0, "raman_active": true, "kinetic_energy": "O 84%", "motion": "turns PO₄ groups"}, {"frequency_cm-1": 285, "symmetry": "A′ (⊥ b)", "relative_intensity": 8, "raman_active": true, "kinetic_energy": "O 78%"}, {"frequency_cm-1": 294, "symmetry": "A″ (∥ b)", "relative_intensity": 7, "raman_active": true, "kinetic_energy": "O 81%"}, {"frequency_cm-1": 306, "symmetry": "A′ (⊥ b)", "relative_intensity": 0, "raman_active": true, "kinetic_energy": "O 83%"}, {"frequency_cm-1": 310, "symmetry": "A″ (∥ b)", "relative_intensity": 5, "raman_active": true, "kinetic_energy": "O 81%"}, {"frequency_cm-1": 328, "symmetry": "A′ (⊥ b)", "relative_intensity": 32, "raman_active": true, "kinetic_energy": "O 61%, Al 32%"}, {"frequency_cm-1": 330, "symmetry": "A″ (∥ b)", "relative_intensity": 0, "raman_active": true, "kinetic_energy": "Al 47%, O 45%"}, {"frequency_cm-1": 336, "symmetry": "A′ (⊥ b)", "relative_intensity": 7, "raman_active": true, "kinetic_energy": "O 93%"}, {"frequency_cm-1": 342, "symmetry": "A′ (⊥ b)", "relative_intensity": 4, "raman_active": true, "kinetic_energy": "O 64%, Al 25%"}, {"frequency_cm-1": 346, "symmetry": "A″ (∥ b)", "relative_intensity": 1, "raman_active": true, "kinetic_energy": "O 77%, Al 17%"}, {"frequency_cm-1": 356, "symmetry": "A″ (∥ b)", "relative_intensity": 8, "raman_active": true, "kinetic_energy": "O 67%, Al 24%"}, {"frequency_cm-1": 368, "symmetry": "A′ (⊥ b)", "relative_intensity": 13, "raman_active": true, "kinetic_energy": "O 54%, Al 40%"}, {"frequency_cm-1": 381, "symmetry": "A″ (∥ b)", "relative_intensity": 2, "raman_active": true, "kinetic_energy": "O 79%"}, {"frequency_cm-1": 392, "symmetry": "A″ (∥ b)", "relative_intensity": 5, "raman_active": true, "kinetic_energy": "O 87%"}, {"frequency_cm-1": 399, "symmetry": "A′ (⊥ b)", "relative_intensity": 3, "raman_active": true, "kinetic_energy": "O 95%", "motion": "bends PO₄ groups"}, {"frequency_cm-1": 415, "symmetry": "A′ (⊥ b)", "relative_intensity": 20, "raman_active": true, "kinetic_energy": "O 76%, Al 19%", "motion": "bends PO₄ groups"}, {"frequency_cm-1": 416, "symmetry": "A″ (∥ b)", "relative_intensity": 2, "raman_active": true, "kinetic_energy": "O 86%", "motion": "bends PO₄ groups"}, {"frequency_cm-1": 425, "symmetry": "A′ (⊥ b)", "relative_intensity": 4, "raman_active": true, "kinetic_energy": "O 88%"}, {"frequency_cm-1": 428, "symmetry": "A″ (∥ b)", "relative_intensity": 19, "raman_active": true, "kinetic_energy": "O 69%, Al 29%"}, {"frequency_cm-1": 434, "symmetry": "A′ (⊥ b)", "relative_intensity": 0, "raman_active": true, "kinetic_energy": "O 94%", "motion": "bends PO₄ groups"}, {"frequency_cm-1": 448, "symmetry": "A″ (∥ b)", "relative_intensity": 0, "raman_active": true, "kinetic_energy": "O 93%", "motion": "bends SO₄ groups"}, {"frequency_cm-1": 455, "symmetry": "A′ (⊥ b)", "relative_intensity": 2, "raman_active": true, "kinetic_energy": "O 80%, Al 18%"}, {"frequency_cm-1": 459, "symmetry": "A″ (∥ b)", "relative_intensity": 0, "raman_active": true, "kinetic_energy": "O 89%", "motion": "bends PO₄ groups"}, {"frequency_cm-1": 462, "symmetry": "A′ (⊥ b)", "relative_intensity": 3, "raman_active": true, "kinetic_energy": "O 86%"}, {"frequency_cm-1": 469, "symmetry": "A″ (∥ b)", "relative_intensity": 0, "raman_active": true, "kinetic_energy": "O 89%"}, {"frequency_cm-1": 469, "symmetry": "A′ (⊥ b)", "relative_intensity": 0, "raman_active": true, "kinetic_energy": "O 89%"}, {"frequency_cm-1": 479, "symmetry": "A″ (∥ b)", "relative_intensity": 0, "raman_active": true, "kinetic_energy": "O 69%, Al 26%"}, {"frequency_cm-1": 531, "symmetry": "A′ (⊥ b)", "relative_intensity": 0, "raman_active": true, "kinetic_energy": "O 65%, P 30%", "motion": "bends PO₄ groups"}, {"frequency_cm-1": 549, "symmetry": "A″ (∥ b)", "relative_intensity": 0, "raman_active": true, "kinetic_energy": "O 66%, P 30%", "motion": "bends PO₄ groups"}, {"frequency_cm-1": 580, "symmetry": "A′ (⊥ b)", "relative_intensity": 0, "raman_active": true, "kinetic_energy": "P 50%, O 34%", "motion": "bends PO₄ groups"}, {"frequency_cm-1": 582, "symmetry": "A″ (∥ b)", "relative_intensity": 0, "raman_active": true, "kinetic_energy": "O 61%, P 19%, S 18%", "motion": "bends SO₄ groups"}, {"frequency_cm-1": 585, "symmetry": "A″ (∥ b)", "relative_intensity": 0, "raman_active": true, "kinetic_energy": "O 47%, P 40%"}, {"frequency_cm-1": 588, "symmetry": "A′ (⊥ b)", "relative_intensity": 1, "raman_active": true, "kinetic_energy": "O 56%, S 20%, P 19%", "motion": "bends SO₄ groups"}, {"frequency_cm-1": 597, "symmetry": "A″ (∥ b)", "relative_intensity": 0, "raman_active": true, "kinetic_energy": "O 44%, P 32%, Al 22%", "motion": "bends PO₄ groups"}, {"frequency_cm-1": 600, "symmetry": "A′ (⊥ b)", "relative_intensity": 0, "raman_active": true, "kinetic_energy": "O 50%, P 20%, S 17%"}, {"frequency_cm-1": 606, "symmetry": "A″ (∥ b)", "relative_intensity": 1, "raman_active": true, "kinetic_energy": "P 50%, O 42%", "motion": "bends PO₄ groups"}, {"frequency_cm-1": 613, "symmetry": "A′ (⊥ b)", "relative_intensity": 0, "raman_active": true, "kinetic_energy": "O 53%, P 35%", "motion": "bends PO₄ groups"}, {"frequency_cm-1": 616, "symmetry": "A″ (∥ b)", "relative_intensity": 0, "raman_active": true, "kinetic_energy": "O 62%, S 29%", "motion": "bends SO₄ groups"}, {"frequency_cm-1": 618, "symmetry": "A′ (⊥ b)", "relative_intensity": 1, "raman_active": true, "kinetic_energy": "O 57%, S 18%, P 16%"}, {"frequency_cm-1": 632, "symmetry": "A′ (⊥ b)", "relative_intensity": 9, "raman_active": true, "kinetic_energy": "O 57%, P 40%", "motion": "bends PO₄ groups"}, {"frequency_cm-1": 639, "symmetry": "A″ (∥ b)", "relative_intensity": 0, "raman_active": true, "kinetic_energy": "O 58%, P 37%", "motion": "bends PO₄ groups"}, {"frequency_cm-1": 665, "symmetry": "A′ (⊥ b)", "relative_intensity": 1, "raman_active": true, "kinetic_energy": "O 61%, P 18%, S 15%"}, {"frequency_cm-1": 677, "symmetry": "A″ (∥ b)", "relative_intensity": 0, "raman_active": true, "kinetic_energy": "O 59%, P 25%", "motion": "bends PO₄ groups"}, {"frequency_cm-1": 682, "symmetry": "A′ (⊥ b)", "relative_intensity": 2, "raman_active": true, "kinetic_energy": "O 63%"}, {"frequency_cm-1": 690, "symmetry": "A″ (∥ b)", "relative_intensity": 0, "raman_active": true, "kinetic_energy": "O 68%, S 21%", "motion": "bends SO₄ groups"}, {"frequency_cm-1": 873, "symmetry": "A′ (⊥ b)", "relative_intensity": 100, "raman_active": true, "kinetic_energy": "O 70%, P 29%", "motion": "stretches P–O antisymmetrically"}, {"frequency_cm-1": 895, "symmetry": "A′ (⊥ b)", "relative_intensity": 66, "raman_active": true, "kinetic_energy": "O 79%, P 20%", "motion": "stretches P–O antisymmetrically"}, {"frequency_cm-1": 901, "symmetry": "A″ (∥ b)", "relative_intensity": 31, "raman_active": true, "kinetic_energy": "O 79%, P 20%", "motion": "stretches P–O antisymmetrically"}, {"frequency_cm-1": 964, "symmetry": "A″ (∥ b)", "relative_intensity": 80, "raman_active": true, "kinetic_energy": "O 68%, S 20%"}, {"frequency_cm-1": 997, "symmetry": "A′ (⊥ b)", "relative_intensity": 25, "raman_active": true, "kinetic_energy": "O 66%, S 32%", "motion": "stretches S–O antisymmetrically"}, {"frequency_cm-1": 1000, "symmetry": "A″ (∥ b)", "relative_intensity": 5, "raman_active": true, "kinetic_energy": "O 78%, P 19%", "motion": "stretches P–O"}, {"frequency_cm-1": 1039, "symmetry": "A″ (∥ b)", "relative_intensity": 0, "raman_active": true, "kinetic_energy": "O 80%, P 18%", "motion": "stretches P–O"}, {"frequency_cm-1": 1045, "symmetry": "A′ (⊥ b)", "relative_intensity": 12, "raman_active": true, "kinetic_energy": "O 80%, P 18%", "motion": "stretches P–O"}, {"frequency_cm-1": 1061, "symmetry": "A′ (⊥ b)", "relative_intensity": 18, "raman_active": true, "kinetic_energy": "O 82%", "motion": "stretches S–O"}, {"frequency_cm-1": 1088, "symmetry": "A″ (∥ b)", "relative_intensity": 0, "raman_active": true, "kinetic_energy": "O 90%", "motion": "stretches S–O"}, {"frequency_cm-1": 1130, "symmetry": "A′ (⊥ b)", "relative_intensity": 3, "raman_active": true, "kinetic_energy": "O 97%", "motion": "stretches P–O"}, {"frequency_cm-1": 1130, "symmetry": "A″ (∥ b)", "relative_intensity": 1, "raman_active": true, "kinetic_energy": "O 87%", "motion": "stretches P–O"}, {"frequency_cm-1": 1138, "symmetry": "A′ (⊥ b)", "relative_intensity": 2, "raman_active": true, "kinetic_energy": "O 83%", "motion": "stretches P–O"}, {"frequency_cm-1": 1153, "symmetry": "A″ (∥ b)", "relative_intensity": 5, "raman_active": true, "kinetic_energy": "O 84%", "motion": "stretches P–O"}, {"frequency_cm-1": 1161, "symmetry": "A′ (⊥ b)", "relative_intensity": 9, "raman_active": true, "kinetic_energy": "O 78%", "motion": "stretches P–O"}, {"frequency_cm-1": 1192, "symmetry": "A″ (∥ b)", "relative_intensity": 13, "raman_active": true, "kinetic_energy": "O 72%, S 23%", "motion": "stretches S–O antisymmetrically"}, {"frequency_cm-1": 1194, "symmetry": "A′ (⊥ b)", "relative_intensity": 4, "raman_active": true, "kinetic_energy": "O 63%, P 37%", "motion": "stretches P–O antisymmetrically"}, {"frequency_cm-1": 1211, "symmetry": "A″ (∥ b)", "relative_intensity": 6, "raman_active": true, "kinetic_energy": "O 60%, S 20%, P 20%"}, {"frequency_cm-1": 1217, "symmetry": "A″ (∥ b)", "relative_intensity": 0, "raman_active": true, "kinetic_energy": "O 68%, S 24%", "motion": "stretches S–O antisymmetrically"}, {"frequency_cm-1": 1235, "symmetry": "A′ (⊥ b)", "relative_intensity": 45, "raman_active": true, "kinetic_energy": "O 62%, P 31%", "motion": "stretches P–O antisymmetrically"}, {"frequency_cm-1": 1242, "symmetry": "A″ (∥ b)", "relative_intensity": 26, "raman_active": true, "kinetic_energy": "O 60%, P 34%", "motion": "stretches P–O antisymmetrically"}, {"frequency_cm-1": 1264, "symmetry": "A′ (⊥ b)", "relative_intensity": 34, "raman_active": true, "kinetic_energy": "O 58%, S 41%", "motion": "stretches S–O antisymmetrically"}, {"frequency_cm-1": 1279, "symmetry": "A′ (⊥ b)", "relative_intensity": 0, "raman_active": true, "kinetic_energy": "O 68%, P 18%", "motion": "stretches P–O antisymmetrically"}, {"frequency_cm-1": 1362, "symmetry": "A″ (∥ b)", "relative_intensity": 0, "raman_active": true, "kinetic_energy": "O 61%, P 23%, S 15%", "motion": "stretches P–O antisymmetrically"}]}, "structure": {"cell": {"a": 14.701, "b": 8.468, "c": 8.758, "beta": 124.3}, "sites": [["Al", "4a", -0.003, 0.2479, -0.0013], ["Ta", "4a", 0.217, 0.2587, 0.6467], ["P", "4a", 0.0934, 0.4697, 0.8118], ["P", "4a", 0.4675, 0.4091, 0.8063], ["S", "4a", 0.254, 0.1159, 0.3194], ["O", "4a", 0.0311, 0.3689, 0.8616], ["O", "4a", 0.024, 0.424, 0.1493], ["O", "4a", 0.0717, 0.1712, 0.4741], ["O", "4a", 0.1518, 0.1801, 0.1647], ["O", "4a", 0.1682, 0.3623, 0.7792], ["O", "4a", 0.1822, 0.4319, 0.483], ["O", "4a", 0.2638, 0.1329, 0.4963], ["O", "4a", 0.258, 0.0588, 0.798], ["O", "4a", 0.346, 0.1889, 0.3283], ["O", "4a", 0.3685, 0.3284, 0.7974], ["O", "4a", 0.4696, 0.4182, 0.3427], ["O", "4a", 0.4596, 0.3739, 0.631]], "relaxed_in": "r²SCAN", "starting_structure": "a calculated one from the Materials Project"}, "ground_state": {"method": "r²SCAN", "program": "dft", "energy_above_hull_meV_per_atom": 25, "magnetic_order": "none"}, "notes_on_the_results": {"notes": ["The Born charges, as means over directions and each element's atoms, are 3.59 for Al, 6.65 for Ta, 4.17 for P, 4.22 for S and −1.90 for O. A line's dipole needn't follow from the mean Born charges, since their principal values run from 3.18 to 5.60 for P, from 3.32 to 5.47 for S and from −5.00 to −0.84 for O.", "The lowest vibration at Γ, at 21 cm⁻¹, is too near zero to tell whether the crystal would distort."]}, "run_times": {"this_property": ["r²SCAN DFPT Γ-point phonons, permittivity and Born charges with their ground state (34 atoms, 3×3×3 k-mesh, further k-points of its own for the field's response): 85 s on 16 vCPUs (AMD EPYC)."]}}